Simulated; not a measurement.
{"formula": "Mg12Ga6Sn", "space_group": "R-3", "property": "Mössbauer parameters", "of": {"nucleus": "119Sn"}, "method": {"name": "r²SCAN", "program": "dft", "known_error": "In our tests its isomer shifts missed 27 measured ones by 0.12 mm/s on average, and its splittings were typically a quarter off, and too large for tin(II)."}, "notes": ["The parameters are for atoms at rest. Velocities are for the γ ray of 23.87 keV. The splitting has the sign of eQVzz, for the excited level's tabulated quadrupole moment Q of −132 mb (Stone, IAEA, INDC(NDS)-0833, 2021).", "The isomer shift is against CaSnO₃ or SnO₂, from the density at the nucleus by a straight line that is fitted to the measured shifts of 27 sites. How well it ranks similar crystals hasn't been tested.", "Spin–orbit coupling is left out, which can move the gradients at and beside Sn. In our tests it moved some heavy elements' by next to nothing, and Bi's in Bi₂Se₃ by over half."], "structure": {"cell": {"a": 13.224, "c": 7.549}, "sites": [["Mg", "18f", 0.0031, 0.1384, 0.661], ["Mg", "18f", 0.0626, 0.5643, 0.6713], ["Ga", "18f", 0.0233, 0.274, 0.3332], ["Sn", "3a", 0, 0, 0]], "relaxed_in": "r²SCAN", "starting_structure": "a calculated one from the Alexandria database"}, "values": {"sites": {"Sn": {"isomer_shift_mm_per_s": 2.06, "quadrupole_splitting_mm_per_s": 0.19, "Vzz_1e21_V_per_m2": -2.35, "asymmetry": 0, "Vzz_axis": "along c"}}}, "ground_state": {"method": "r²SCAN", "program": "dft", "energy_above_hull_meV_per_atom": 93, "magnetic_order": "none"}, "notes_on_the_results": {"notes": ["At Sn, a coarser mesh of k-points changes the quadrupole splitting by 0.04 mm/s.", "By Löwdin's projections, Sn's valence shell holds 1.78 s and 4.10 p electrons, of which the p orbital along the axis of Vzz holds 1.39 electrons, and the two across it 1.35 each on average. These counts move charge from anions to cations, so they compare only between sites with like neighbours, and to about 0.03 electron. In our tests an imbalance of under 0.2 electron followed the gradient poorly. In a few test crystals an s electron was worth about +3.6 mm/s of shift, and a p electron −0.4."]}, "run_times": {"this_property": ["r²SCAN single point with electric field gradients, 2 runs (19 atoms): 16 s (500 k-points) and 20 s (256 k-points) on 16 vCPUs.", "r²SCAN single point (19 atoms, 256 k-points): 33 s on 16 vCPUs (Intel Xeon).", "Together these used 18 vCPU-minutes."]}}